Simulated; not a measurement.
{"formula": "Cu3PSe3S", "space_group": "Cm", "property": "point defect", "of": {"defect": "F on Se's site", "site": ["Se", "4b", 0.1388, 0.2603, 0.2568]}, "method": {"name": "r²SCAN supercell at one k-point, searched from several starting structures in PBEsol, corrected for its size, and set against HSE06's band edges", "program": "VASP 6.6.1, with our DFT code for the band edges and the permittivity, and pydefect 0.10.1 for the correction"}, "notes": ["F₂ is taken as no richer than at 1000 K and 1 bar, and all else is at 0 K.", "Only the nearest neighbours are listed, so longer bonds may be left out.", "The remaining notes are on the crystal's structure and ground state.", "r²SCAN puts Cu's and Ag's filled d levels too high, so such a compound's gap is typically 0.6 to 1.1 eV too narrow, and can close."], "caution": "Some of these results are doubtful; see the notes after them.", "values": {"host_band_gap_eV": 1.13, "stable_charges": null, "transition_levels": [{"charges": "0/-1", "above_valence_band_eV": null, "below_conduction_band_eV": null}], "formation_energy_with_fermi_level_at_valence_band_top_eV": {"0": null, "-1": 1.95}, "formation_energy_with_fermi_level_in_mid_gap_eV": null, "growth_for_these_energies": {"favours_the_defect": "most", "chemical_potentials_from_elements_at_0_K_eV": {"F": -3.32, "Se": -0.25}, "in_equilibrium_with": ["the phases into which the crystal would decompose, in its place", "solid Cu₃PSe₄ from the Materials Project", "solid CuP₂ from the Materials Project", "solid CuSe from our own calculations", "solid PF₅ from the Materials Project"]}}, "structure": {"cell": {"a": 7.631, "b": 7.695, "c": 6.525, "beta": 125.21}, "sites": [["Cu", "2a", 0, 0, 0], ["Cu", "4b", 0.0215, 0.2646, 0.5257], ["P", "2a", 0.5215, 0, 0.0083], ["Se", "2a", 0.1551, 0, 0.7593], ["Se", "4b", 0.1388, 0.2603, 0.2568], ["S", "2a", 0.6315, 0, 0.7748]], "relaxed_in": "r²SCAN", "starting_structure": "a calculated one from the Open Quantum Materials Database"}, "ground_state": {"method": "r²SCAN", "program": "our DFT code", "energy_above_hull_meV_per_atom": 11, "magnetic_order": "none"}, "notes_on_the_results": {"notes": ["Charges from +1 to −1 were calculated, in a supercell of 48 atoms whose images lie 10.1 Å apart. There, at one mean-value k-point, away from Γ, VASP relaxed eleven defect structures with PBEsol, and then, with r²SCAN, the best at each charge that the defect held. A relaxation stops, often at its first step in the second functional, once it is predicted to gain under 4 meV more in the first or 8 meV in the second, and that gain is counted. One that runs out of steps may have up to 50 meV left. The size correction (after Kumagai and Oba) uses a static permittivity of 12.4 to 13.0 by axis, from our DFT code's perturbation theory with r²SCAN. That functional gives this crystal a direct gap of only 0.52 eV, so the permittivity is a rough one, from a coarse k-mesh that avoids the points of high symmetry. Of two sites it is on the one that is lowest at a charge of +1, by 0.25 eV in PBEsol. Its other charges were started only there, and on another site its levels may differ.", "Aligned by the mean electrostatic potential, HSE06's valence-band top lies 0.55 eV below r²SCAN's, and its conduction-band bottom 0.15 eV above r²SCAN's, whose gap is 0.43 eV with the supercell's settings. Unless it is said below, a deep level stays put while those edges move, so its depth changes by that edge's shift.", "At a charge of −1, it has 3 Cu at 2.07 to 2.19 Å, where Se had 1 P at 2.27 Å and 3 Cu at 2.39 to 2.43 Å (of which 1 P is now 2.93 Å away), and lies 0.8 Å off the site.", "These energies put the crystal 9 meV per atom above its competing phases of other formulas, which is within the functional's error, so it is taken as level with them, which narrows the chemical potentials' range or fixes them.", "By a count of its electrons it could be a donor, but no run at a positive charge gave a state that is counted. r²SCAN's valence band lies above HSE06's, and may cover a donor level. So any level near that band may be wrong, and a positive charge may be stable. The hole at a charge of 0 may then be deep, so that charge's energy and levels aren't settled. That charge may be the lowest in mid-gap, so the energy there isn't settled.", "These numbers aren't settled, and are only for information. The charges that came out stable are 0 and −1. With the Fermi level at the valence-band top, the formation energy came out at 1.91 eV at a charge of 0. Counted from the valence-band top, the runs put the level (0/−1) at 0.04 eV. In mid-gap the formation energy came out at 1.38 eV.", "The remaining notes are on the crystal's structure and ground state.", "The crystal lies 11 meV per atom above another structure of this formula, one from our own calculations in space group Pmn2_1."], "on_the_method": {"known_error": "Twenty donors' levels were 0.15 eV from measured ones on average, but the seven deeper than 0.1 eV were 0.4 off and the worst 1.4; formation energies were 0.5 eV off for Schottky and Frenkel pairs, nearly all in halides, and a like calculation of neutral oxygen vacancies was 0.8 eV off."}}, "run_times": {"this_property": ["Our DFT code, r²SCAN single point (8 atoms, 60 k-points): 7 s on 4 vCPUs (Intel Xeon 6975P-C).", "Our DFT code, HSE06 single point with band energies (8 atoms, 100 k-points, bands at 3 k-points): 86 s on 16 vCPUs (AMD EPYC).", "Our DFT code, r²SCAN single point with band energies (8 atoms, 128 k-points, bands at 4 k-points): 14 s on 4 vCPUs (AMD EPYC).", "Our DFT code, r²SCAN DFPT permittivity and Born charges with their ground state (8 atoms, 60 k-points): 2.8 min on 16 vCPUs (AMD EPYC).", "Our DFT code, r²SCAN DFPT Γ-point phonons with their ground state (8 atoms, 60 k-points): 11 min on 16 vCPUs (AMD EPYC).", "pydefect, finite-size charge corrections, 10 runs: 2 to 3 s each on 4 vCPUs (AMD EPYC), summing to 28 s.", "Its runs, timed or not, include those on the perfect crystal, and any on an element, but not those behind its hull of competing phases."]}}